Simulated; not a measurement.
{"material": "amorphous SiO₂/largely crystalline HfO₂ with an oxide layer of 75% Be and 25% Th", "family": "dipole layers between amorphous silica and largely crystalline hafnia", "design": {"dopant": "Be", "codopant": "Th", "share": 25}, "added_cations_1e14_per_cm2": {"Be": 5.44, "Th": 1.81}, "method": "Learned potentials made this structure. NEP89 quenched the two films, and PET-MAD relaxed them, and then, with every mass set to 25 u, melted the middle of the stack at 5000 K, held it at 3200 K for 4.5 ps, cooled it to 1400 K in 9 ps and then to 100 K, and relaxed it. r²SCAN at 500 eV (PAW, Γ point, dipole correction) then relaxed it for up to 12 steps, towards 0.12 eV/Å. Atoms tagged 0 stayed where the potentials put them, and those tagged 2 moved as one body. The undoped stacks' and crystalline oxides' values were calculated beforehand in the DFT code, with the same PAW files. A threshold shift is the vacuum step of a blank, which is the same stack with a layer of HfO₂, less this stack's.", "check_against_measurements": "This method missed its check: for six elements, differences between mean shifts were 0.32 V off, where 0.25 was allowed and predicting no change gives 0.44. That supports a large change's direction, and not its size. The other quantities are unchecked. No measured shift was compared for Be. No measured shift was compared for Th.", "limits": "There is no silicon channel, gate metal or fixed charge, and the layer was put at the interface by hand. The potentials have no explicit long-range electrostatics. PET-MAD's energies favour large dipoles more than r²SCAN's do, so it probably exaggerates differences between layers. The slab's free faces can set its gap. The melt's height is fixed by an assumed volume for each oxide, which the added thickness mostly repeats.", "note": "This is one small glass. Its step scatters from glass to glass by 0.6 to 1.2 V, depending on the layer, so only the mean of many is a prediction. A state's shares are as the DFT code divides it among the atoms, and another division would give other shares.", "zero_of_the_shifts": "The blank only adds HfO₂ to HfO₂, which should shift nothing, yet its vacuum step lies 0.26 ± 0.05 V from that of the stack with no layer, for an unknown cause. So the zero of these shifts is unsure by about that much, and those from the blank were mostly more negative than the measured ones. This layer's mean shift is negative from the blank and positive from the stack with no layer, so the calculation doesn't show which way it moves a threshold.", "threshold_shift_of_all_cells_V": {"mean": -0.109, "standard_error": 0.065, "cells": 127, "mean_from_the_stack_with_no_layer": 0.157}, "r2SCAN": {"vacuum_step_hafnia_less_silica_eV": -1.667, "slab_gap_eV": 4.367, "highest_filled_state_shares": {"Si": 0.01, "O": 0.92, "Hf": 0.02, "Be": 0.02, "Th": 0.02}, "lowest_empty_state_shares": {"Si": 0.0, "O": 0.39, "Hf": 0.61, "Be": 0.0, "Th": 0.0}, "threshold_shift_V": 0.158, "largest_force_left_eV_per_angstrom": 0.102, "dopants": {"Be": {"effective_coordination_number": 3.47, "oxygen_bond_angstrom": 1.609, "share_of_its_oxygens_on_Si": 0.33, "share_of_its_oxygens_on_Hf": 0.67}, "Th": {"effective_coordination_number": 5.37, "oxygen_bond_angstrom": 2.32, "share_of_its_oxygens_on_Si": 0.45, "share_of_its_oxygens_on_Hf": 0.55}}, "Si_O_Si_bridges": 43, "oxygens_on_one_Si": 11, "O_O_bonds": 0}, "structure_from_the_learned_potentials": {"cell_angstrom": [10.5, 10.5, 28.0], "elements": "Si O O O O O O Si O Si O O Si O Si Si O O O O O O O Si O Si Si Si O Si O O Si O Si O O O Si Si O O O O O O Si Si O O O O O O Si Si O O O O O Si Si O O O O Si O Si O Si O Hf Hf O Hf Hf Hf O O Hf Hf O O Hf Hf O Hf O O O O O O O Hf O Hf Hf O O O Hf O O O O O O Hf O O Hf O O O Hf O O O Hf O O O Hf O Hf O O O O O O O Hf Hf O Hf Hf O O O O O O Be Be O Th O Be O O O O O Th Be Be Be O", "tags": "000101010101000101100110101010011100000101101001111000110010110010111110122221212221221211212122211112212211221111111222222112211121212112212111111111111111111111", "positions_angstrom": [[4.192, 7.309, 6.139], [10.113, 2.678, 6.815], [5.676, 0.878, 5.017], [2.437, 5.434, 13.179], [7.445, 2.252, 6.522], [2.916, 7.489, 11.675], [2.158, 2.069, 6.293], [4.373, 8.22, 11.766], [2.629, 6.923, 5.911], [0.517, 0.978, 11.336], [1.363, 6.406, 8.239], [3.471, 3.784, 9.738], [7.486, 5.762, 8.473], [6.693, 7.176, 8.36], [5.198, 10.013, 5.836], [8.751, 0.257, 9.625], [8.448, 8.192, 6.272], [7.804, 5.28, 9.931], [1.743, 5.404, 10.587], [10.499, 6.681, 5.872], [5.989, 3.708, 5.149], [3.655, 1.578, 10.898], [8.901, 7.793, 13.42], [3.377, 1.341, 7.089], [9.944, 5.556, 14.499], [1.363, 6.176, 6.612], [9.19, 8.582, 14.807], [5.959, 2.256, 5.899], [5.393, 7.647, 12.888], [1.162, 3.162, 6.975], [6.44, 9.789, 6.857], [7.443, 1.503, 13.377], [2.379, 5.104, 9.173], [10.263, 0.04, 10.222], [8.837, 1.728, 7.119], [5.156, 6.067, 5.779], [8.263, 9.516, 8.675], [6.666, 4.734, 7.519], [5.213, 7.354, 8.977], [8.231, 1.707, 12.033], [4.788, 8.552, 5.233], [6.163, 10.121, 14.658], [4.28, 5.918, 9.397], [4.737, 2.256, 6.999], [7.983, 3.146, 11.383], [1.644, 3.34, 8.53], [6.424, 5.077, 5.925], [3.314, 0.629, 12.151], [1.842, 1.167, 15.144], [3.816, 1.383, 13.477], [7.85, 0.543, 10.936], [8.926, 6.031, 7.79], [8.643, 1.626, 8.727], [3.774, 10.405, 6.505], [3.336, 1.744, 14.96], [7.38, 4.636, 11.355], [4.245, 7.67, 7.736], [7.83, 5.786, 5.424], [5.146, 8.216, 10.31], [1.404, 4.589, 6.288], [8.892, 10.165, 14.515], [9.468, 6.292, 13.133], [8.938, 6.659, 6.279], [8.978, 0.225, 6.507], [1.704, 0.251, 12.173], [2.813, 1.052, 8.586], [9.871, 1.539, 12.371], [2.654, 2.244, 9.764], [1.226, 2.204, 10.575], [1.854, 6.276, 11.945], [5.776, 4.645, 11.341], [8.029, 9.513, 7.065], [5.897, 6.981, 17.146], [9.512, 1.506, 22.557], [4.264, 9.34, 21.456], [0.765, 7.901, 22.98], [6.013, 1.504, 22.557], [5.875, 8.18, 14.719], [9.512, 6.756, 22.556], [4.252, 9.829, 19.236], [2.514, 8.223, 21.163], [7.762, 9.342, 21.459], [2.513, 6.752, 22.553], [4.236, 4.365, 19.334], [0.76, 5.46, 22.922], [0.763, 4.089, 21.454], [9.562, 5.853, 18.83], [7.758, 5.462, 22.929], [2.359, 0.456, 18.916], [9.79, 2.332, 17.692], [7.764, 2.655, 22.983], [0.728, 9.619, 19.313], [6.013, 2.975, 21.167], [3.426, 3.344, 15.292], [7.764, 7.904, 22.983], [4.262, 7.901, 22.982], [7.761, 4.092, 21.457], [2.459, 9.672, 17.367], [7.512, 8.104, 17.687], [6.12, 0.31, 18.726], [7.779, 9.56, 19.166], [2.513, 2.972, 21.162], [4.261, 2.652, 22.981], [4.029, 8.324, 17.445], [7.758, 0.213, 22.931], [9.501, 0.253, 20.972], [0.718, 1.612, 19.542], [8.582, 3.13, 15.442], [0.765, 2.651, 22.981], [2.508, 0.248, 20.971], [2.468, 5.793, 18.869], [0.78, 6.912, 19.064], [5.963, 4.14, 17.202], [4.134, 3.131, 17.354], [0.566, 3.678, 15.676], [10.036, 10.301, 17.153], [7.672, 1.67, 19.238], [0.763, 9.339, 21.455], [9.512, 8.227, 21.168], [6.008, 0.252, 20.971], [0.76, 0.21, 22.924], [4.263, 4.09, 21.454], [2.509, 5.498, 20.97], [4.428, 1.256, 16.116], [5.168, 2.055, 18.862], [6.013, 6.753, 22.556], [6.007, 5.501, 20.97], [5.849, 5.591, 18.723], [9.065, 4.876, 17.167], [7.6, 6.647, 19.098], [4.263, 0.21, 22.927], [9.408, 7.553, 17.675], [6.014, 8.226, 21.168], [5.822, 9.51, 17.16], [9.5, 5.502, 20.97], [7.83, 3.106, 17.298], [9.554, 0.676, 18.913], [9.512, 2.977, 21.168], [2.513, 1.503, 22.554], [0.702, 8.488, 17.468], [4.262, 5.459, 22.926], [4.153, 6.953, 18.978], [7.349, 4.07, 19.318], [0.768, 4.32, 19.187], [2.371, 2.231, 17.934], [0.133, 8.31, 15.457], [7.474, 0.239, 14.135], [0.862, 2.831, 18.535], [8.215, 5.502, 12.455], [10.229, 1.488, 15.433], [4.127, 8.083, 15.45], [5.832, 0.453, 16.009], [0.294, 6.614, 12.231], [2.244, 7.118, 17.081], [4.136, 9.762, 12.094], [6.935, 1.247, 16.85], [2.967, 4.777, 17.231], [1.933, 5.294, 15.276], [6.465, 2.707, 19.594], [4.687, 4.674, 10.318], [9.566, 4.422, 15.617], [7.824, 8.084, 15.637]]}, "structure_after_r2SCAN": {"cell_angstrom": [10.5, 10.5, 28.0], "elements": "Si O O O O O O Si O Si O O Si O Si Si O O O O O O O Si O Si Si Si O Si O O Si O Si O O O Si Si O O O O O O Si Si O O O O O O Si Si O O O O O Si Si O O O O Si O Si O Si O Hf Hf O Hf Hf Hf O O Hf Hf O O Hf Hf O Hf O O O O O O O Hf O Hf Hf O O O Hf O O O O O O Hf O O Hf O O O Hf O O O Hf O O O Hf O Hf O O O O O O O Hf Hf O Hf Hf O O O O O O Be Be O Th O Be O O O O O Th Be Be Be O", "tags": "000101010101000101100110101010011100000101101001111000110010110010111110122221212221221211212122211112212211221111111222222112211121212112212111111111111111111111", "positions_angstrom": [[4.192, 7.309, 6.139], [10.113, 2.678, 6.815], [5.676, 0.878, 5.017], [2.266, 5.455, 13.263], [7.445, 2.252, 6.522], [2.75, 7.539, 11.729], [2.158, 2.069, 6.293], [4.221, 8.24, 11.786], [2.629, 6.923, 5.911], [0.39, 0.972, 11.346], [1.363, 6.406, 8.239], [3.344, 3.84, 9.851], [7.486, 5.762, 8.473], [6.693, 7.176, 8.36], [5.198, 10.013, 5.836], [8.692, 0.259, 9.625], [8.448, 8.192, 6.272], [7.756, 5.24, 9.922], [1.612, 5.517, 10.622], [10.499, 6.681, 5.872], [5.989, 3.708, 5.149], [3.506, 1.627, 10.924], [8.588, 7.773, 13.491], [3.377, 1.341, 7.089], [9.597, 5.539, 14.601], [1.363, 6.176, 6.612], [8.701, 8.56, 14.897], [5.959, 2.256, 5.899], [5.129, 7.683, 13.01], [1.162, 3.162, 6.975], [6.44, 9.789, 6.857], [7.197, 1.452, 13.317], [2.389, 5.25, 9.253], [10.173, 0.007, 10.245], [8.837, 1.728, 7.119], [5.156, 6.067, 5.779], [8.263, 9.516, 8.675], [6.666, 4.734, 7.519], [5.213, 7.354, 8.977], [8.072, 1.654, 12.025], [4.788, 8.552, 5.233], [5.722, 10.183, 14.731], [4.169, 5.917, 9.386], [4.737, 2.256, 6.999], [7.88, 3.113, 11.394], [1.644, 3.34, 8.53], [6.424, 5.077, 5.925], [3.162, 0.647, 12.142], [1.388, 1.112, 15.085], [3.516, 1.38, 13.538], [7.722, 0.525, 10.89], [8.926, 6.031, 7.79], [8.643, 1.626, 8.727], [3.774, 10.405, 6.505], [2.882, 1.697, 14.974], [7.289, 4.603, 11.339], [4.245, 7.67, 7.736], [7.83, 5.786, 5.424], [5.078, 8.127, 10.367], [1.404, 4.589, 6.288], [8.426, 10.144, 14.63], [9.24, 6.308, 13.208], [8.938, 6.659, 6.279], [8.978, 0.225, 6.507], [1.575, 0.216, 12.141], [2.813, 1.052, 8.586], [9.707, 1.484, 12.379], [2.525, 2.287, 9.746], [1.082, 2.195, 10.558], [1.698, 6.313, 12.029], [5.693, 4.65, 11.325], [8.029, 9.513, 7.065], [5.31, 6.936, 17.216], [8.888, 1.428, 22.651], [3.64, 9.261, 21.55], [0.142, 7.822, 23.074], [5.389, 1.426, 22.651], [5.365, 8.242, 14.867], [8.888, 6.677, 22.65], [3.656, 9.749, 19.317], [1.89, 8.145, 21.257], [7.138, 9.264, 21.553], [1.89, 6.674, 22.647], [3.622, 4.294, 19.421], [0.136, 5.382, 23.016], [0.139, 4.011, 21.548], [8.979, 5.807, 18.933], [7.134, 5.384, 23.023], [1.733, 0.394, 19.021], [9.168, 2.318, 17.837], [7.14, 2.576, 23.077], [0.124, 9.553, 19.422], [5.39, 2.897, 21.262], [2.904, 3.292, 15.356], [7.14, 7.826, 23.078], [3.638, 7.822, 23.076], [7.138, 4.014, 21.551], [1.868, 9.628, 17.465], [6.935, 8.041, 17.78], [5.513, 0.245, 18.824], [7.158, 9.478, 19.26], [1.889, 2.894, 21.256], [3.637, 2.573, 23.076], [3.44, 8.273, 17.516], [7.134, 0.135, 23.026], [8.877, 0.175, 21.066], [0.099, 1.554, 19.66], [8.089, 3.118, 15.518], [0.142, 2.573, 23.075], [1.885, 0.17, 21.065], [1.888, 5.716, 18.956], [0.21, 6.844, 19.155], [5.358, 4.095, 17.272], [3.532, 3.056, 17.444], [0.078, 3.632, 15.809], [9.517, 10.306, 17.274], [7.045, 1.571, 19.415], [0.14, 9.261, 21.549], [8.888, 8.149, 21.262], [5.384, 0.174, 21.066], [0.136, 0.132, 23.018], [3.639, 4.012, 21.548], [1.886, 5.42, 21.064], [3.907, 1.216, 16.195], [4.569, 1.992, 18.944], [5.389, 6.674, 22.65], [5.383, 5.423, 21.064], [5.247, 5.53, 18.803], [8.526, 4.871, 17.242], [6.994, 6.57, 19.174], [3.64, 0.131, 23.021], [8.828, 7.536, 17.823], [5.39, 8.147, 21.262], [5.271, 9.471, 17.207], [8.877, 5.424, 21.065], [7.253, 3.098, 17.322], [8.927, 0.636, 19.025], [8.889, 2.898, 21.262], [1.889, 1.425, 22.648], [0.139, 8.426, 17.579], [3.639, 5.38, 23.02], [3.573, 6.883, 19.06], [6.739, 3.989, 19.395], [0.155, 4.252, 19.296], [1.752, 2.158, 18.023], [-0.393, 8.279, 15.607], [7.05, 0.256, 14.17], [0.216, 2.77, 18.65], [8.09, 5.48, 12.439], [9.796, 1.476, 15.579], [3.578, 8.111, 15.515], [5.335, 0.445, 16.09], [0.136, 6.641, 12.407], [1.703, 7.066, 17.17], [4.039, 9.808, 12.038], [6.403, 1.229, 16.965], [2.366, 4.697, 17.316], [1.485, 5.251, 15.305], [5.874, 2.631, 19.679], [4.588, 4.664, 10.339], [9.116, 4.383, 15.729], [7.321, 8.054, 15.706]]}, "run_times": ["melt and quench of 2 cells with the learned potential PET-MAD, 64 runs (162 atoms): 2,350 to 7,315 s each on 4 vCPUs (AMD EPYC, Intel Xeon).", "r²SCAN relaxation, 128 runs (162 atoms): 141 to 1,270 s each on 16 vCPUs (AMD EPYC, Intel Xeon).", "HSE06 single point, 4 runs (162 atoms): 645 to 1,052 s each on 16 vCPUs (AMD EPYC, Intel Xeon)."]}